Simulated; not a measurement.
{"formula": "CaPdGe2", "space_group": "Immm", "property": "optical response and colour of a metal", "method": {"name": "r²SCAN", "program": "dft", "known_error": "In our tests on 21 metals, its reflectance near 633 nm missed the measured one by 4 percentage points in the median, but by 19 to 28 in copper, TiN and AuAl₂, and in an earlier test by 38 in VN."}, "notes": ["The spectrum is that of independent particles, without local fields or spin–orbit coupling. The free electrons' damping isn't calculated, but taken as 0.1 eV. The transitions between bands are smeared by 0.1 eV, and their lifetimes, which would smooth peaks and dips, are left out.", "A reflectance is a flat surface's at normal incidence, and the colour is that of its mirror reflection in daylight. They and ε are means over polarisations. The film is free-standing and has that mean ε, and the sunlight is AM1.5G. The sphere is far smaller than the wavelength, and a value for a range is a mean over photon energy.", "The lowest plasmon is taken as the first energy at which ε₁ rises through zero with an ε₂ under 2, or under 5 if that zero is sharp. The strongest peak of energy loss can lie far higher. Over 8 eV ε₁ often grazes zero, so the plasmon can be many eV wide, and another zero could have counted. Its energy hasn't been tested against measurement."], "structure": {"cell": {"a": 4.427, "b": 8.913, "c": 16.048}, "sites": [["Ca", "4g", 0, 0.2401, 0], ["Ca", "4i", 0, 0, 0.2027], ["Pd", "8l", 0, 0.2502, 0.3503], ["Ge", "4i", 0, 0, 0.421], ["Ge", "4j", 0.5, 0, 0.0749], ["Ge", "8l", 0, 0.3526, 0.1937]], "relaxed_in": "r²SCAN", "starting_structure": "a guess, made by putting other elements into another crystal's structure, and relaxing or resizing it with learned potentials"}, "values": {"unscreened_plasma_energy_of_free_electrons_eV": 3.44, "least_unscreened_plasma_energy_over_polarisations_eV": 2.13, "polarisation_of_plasmon_and_onset": "along a", "lowest_plasmon_eV": 14.5, "interband_onset_eV": null, "reflectance_percent": {"450 nm": 47, "550 nm": 51, "633 nm": 56, "650 nm": 56}, "permittivity_at_633_nm": {"ε1": -4.1, "ε2": 17}, "interband_ε2": {"0.5 eV": 46, "0.75 eV": 30, "1 eV": 39, "1.25 eV": 32, "1.5 eV": 23, "2 eV": 17, "3 eV": 10, "5 eV": 7.1}, "plasmonic_quality_−ε1/ε2_at_633_nm": 0.23, "colour_CIELAB": {"L*": 77, "a*": 2, "b*": 4, "C*": 5}, "sunlight_absorbed_by_an_opaque_piece_percent": 43, "daylight_through_a_10_nm_film_percent": 31, "width_of_hyperbolic_range_eV": 0.0, "absorption_of_a_small_sphere_in_water_um2_per_um3": {"400 to 700 nm": 19, "700 to 1350 nm": 6.0}, "mean_interband_ε2_from_800_to_2500_nm": 33}, "ground_state": {"method": "r²SCAN", "program": "dft", "energy_above_hull_meV_per_atom": 29, "magnetic_order": "none"}, "notes_on_the_results": {"notes": ["The free electrons' plasma energy is 3.44 eV (4.8 along a, 2.1 along b and 2.9 along c). The plasmon is given for light polarised along a, where the crystal conducts best. That polarisation's ε₁ first rises through zero at 1.33 eV, but with an ε₂ of 15 that is too damped to count as a plasmon. The lowest zero that is sharp, or has little loss, is the plasmon at 14.50 eV.", "For light polarised along a, the ε₂ of the transitions between bands is already over 1 at 0.3 eV, the lowest energy that is looked at, so no onset is given. A clear window, in which it stays under 1 just above the plasmon, is looked for only where the plasmon lies under 5 eV.", "At 633 nm, by axis, ε is 0.56 + 14i along a, −2.7 + 18i along b and −10 + 20i along c. Depending on the polarisation, it reflects 47% along a, 55% along b and 65% along c, a contrast of 18 points.", "The absorption of a small sphere of it in water has no strong, clear peak between 0.5 and 5 eV, but rises to 70 μm² per μm³ by 5 eV. The sphere's plasmon needs ε₁ near −3.5 and a small ε₂.", "From 2.05 eV to 3.65 eV, ε₁ is negative for one polarisation and positive for another, and that is the widest of several such stretches. But to count as hyperbolic it has to be larger in size than ε₂ in both, and no such range is 0.05 eV wide. Within that stretch it comes nearest at 3.00 eV, where ε is 0.81 + 11i along a, 4.2 + 11i along b and −5.1 + 9.0i along c."]}, "run_times": {"this_property": ["r²SCAN single point with independent-particle optics (16 atoms, 225 k-points, 246 bands, k·p interpolation between the k-points): 82 s on 16 vCPUs (Intel Xeon)."]}}